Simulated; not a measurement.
{"formula": "Sr2V3O8(OH)", "space_group": "P2_1/m", "property": "effective masses", "method": {"name": "r²SCAN+U without spin–orbit coupling or phonons, as the bare bands' conductivity masses, averaged over each edge's carriers at 300 K", "program": "The DFT code and BoltzTraP2 26.3.1"}, "notes": ["A carrier's mass is the harmonic mean over directions.", "The distance to the next band is the least at one k-point, among the states within 0.1 eV of the edge.", "The moments are held in their order, which a real crystal may have lost at 300 K. Another order, even of nearly the same energy, can halve or double a heavy mass.", "Values are capped at 50 mₑ. A heavier mass is only rough, and the interpolation's noise can make it far too light.", "These masses can depend strongly on the U, and with the same U two codes differed by a quarter in one of our tests. Real carriers in such a crystal may hop as small polarons, which are left out.", "Coordinates of k are in the reciprocal axes of the conventional cell.", "The remaining notes are on the crystal's structure and ground state.", "In our tests on oxides, the gap in r²SCAN with a U missed measured ones by 0.5 eV on average, and was about as often too wide as too narrow.", "r²SCAN+U can choose the wrong magnetic order, or give one to a crystal that really has none."], "caution": "Some of these results are doubtful; see the notes after them.", "values": {"electron_mass_mₑ": 16, "electron_masses_by_direction_mₑ": {"along b": 7.4, "along c": 20, "normal to the bc plane": "over 50"}, "electron_density_of_states_mass_mₑ": 10, "effective_density_of_conduction_states_at_300_K_per_cm3": 8.2e+20, "conduction_bottom_at": "Γ", "distance_to_the_next_conduction_band_of_its_spin_eV": 0.47, "hole_mass_mₑ": "over 50", "hole_masses_by_direction_mₑ": {"along b": "over 50", "at 4° from a": "over 50", "at 4° from the normal to the ab plane": "over 50"}, "hole_density_of_states_mass_mₑ": 22, "effective_density_of_valence_states_at_300_K_per_cm3": 2.6e+21, "valence_top_at": "zone-boundary point k = (0, 0.5, 0.5)", "distance_to_the_next_valence_band_of_its_spin_eV": 0.15}, "structure": {"cell": {"a": 7.611, "b": 6.116, "c": 8.773, "beta": 111.88}, "sites": [["Sr", "2e", 0.2628, 0.25, 0.7514], ["Sr", "2e", 0.6712, 0.25, 0.5902], ["V", "2a", 0, 0, 0], ["V", "2e", 0.0393, 0.25, 0.3407], ["V", "2e", 0.4434, 0.25, 0.1761], ["O", "2e", 0.1953, 0.25, 0.0575], ["O", "2e", 0.2705, 0.25, 0.4553], ["O", "2e", 0.5471, 0.25, 0.0375], ["O", "2e", 0.8183, 0.25, 0.9205], ["O", "2e", 0.9247, 0.25, 0.4701], ["O", "4f", 0.0144, 0.5117, 0.7801], ["O", "4f", 0.4889, 0.527, 0.7003], ["H", "2e", 0.7135, 0.25, 0.9621]], "relaxed_in": "r²SCAN+U (U = 1 eV on V)", "starting_structure": "a measured one from the Crystallography Open Database"}, "ground_state": {"method": "r²SCAN+U", "program": "dft", "energy_above_hull_meV_per_atom": 0, "magnetic_order": "antiferromagnetic"}, "notes_on_the_results": {"notes": ["Electrons, whose edge lies at Γ: 7.40 mₑ along b, 19.9 along c and 150 normal to the bc plane, with a harmonic mean of 15.6. Their density-of-states mass, with all bands and valleys, is 10.2 mₑ. At the edge's own wavevector, the next band of its spin lies 0.52 eV higher. Among the states within 0.1 eV of the edge, that vertical distance falls to about 0.47 eV.", "Holes, whose edge lies at the zone-boundary point k = (0, 0.5, 0.5): 89 mₑ along b, 130 at 4° from a and 670 at 4° from the normal to the ab plane, with a harmonic mean of 150. Their density-of-states mass, with all bands and valleys, is 22.0 mₑ. At the edge's own wavevector, the next band of its spin lies 0.16 eV lower. Among the states within 0.1 eV of the edge, that vertical distance falls to about 0.15 eV.", "The gap of these bands, 1.66 eV, is well under HSE06's, 3.14, but HSE06 can overstate the gaps of such compounds, so either may be the nearer."], "on_the_method": {"known_error": "We have no test on magnets or on bands as narrow as its electrons' and holes', whose masses depend strongly on the functional and the U, and whose real carriers often hop as small polarons."}}, "run_times": {"this_property": ["r²SCAN+U single point with band energies, 4 runs (30 atoms, 120 k-points, spin-polarised): from 49 s (bands at 74 k-points) to 2.4 min (bands at 320 k-points) on 16 vCPUs (AMD EPYC), summing to 6.8 min.", "BoltzTraP2, band interpolation and Boltzmann transport (30 atoms, 6 bands, 333 irreducible k-points): 3 s on 4 vCPUs (AMD EPYC).", "Together these used 1.8 vCPU-hours."]}}